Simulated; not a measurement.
{"material": "Fddd TiSi₂(111) on Pm-3m NdZn(110)", "family": "joints between two conductors", "design": {"substrate": "NdZn", "film": "TiSi2", "fit": 1}, "method": "One abrupt interface between two stoichiometric slabs in vacuum, at 0 K, with the film strained to the substrate. Indices are on the axes of each space group's standard setting. Each crystal was relaxed beforehand in r²SCAN+rVV10 in VASP. The learned potential PET-MAD ranked its faces and endings, and with D3 chose the arrangement, and but for magnetic metals and some other magnets set the film's thinning and inner displacements and each slab's far face, which DFT holds as they are. r²SCAN+rVV10 in our DFT code (PAW, 480 eV, dipole correction) relaxed up to 6 Å on each side of the interface, and the same atoms of each slab alone, for up to three pairs of endings. The values are those of the pair with the highest work of separation less the cost of its two cuts, which is the potential's less what the bare slabs gain in DFT.", "check_against_measurements": {"summary": "The works were compared with published values for 30 pairs. The 6 pairs of solid elements, whose values rest on estimated surface energies, were 0.27 J/m² off (root mean square), but the 24 of a metal on a carbide, nitride or boride, mostly measured as liquid drops and then raised by 28% (the median by which the solid metals' calculated surface energies exceed their liquids' measured surface tensions), were 1.3 J/m² too high on average, and their differences hardly beat predicting none (1.15 against 1.26 J/m²). The work functions of 41 faces, nearly all of elements, were 0.31 eV off, and 0.11 eV too low on average. Works between other compounds, and the distance, are unchecked. About a fifth of the library was added after this comparison: most of its magnets, ordered alloys and semimetals, every crystal of over 24 atoms, and those with Pr, Nd or a noble gas.", "properties": {"work of separation": {"bar": "missed, with an error in a change of 1.18 J/m², against a bar of 0.45 and 1.44 for predicting no change", "least_change_taken_as_resolved": "1.45 J/m²"}, "contact potential": {"bar": "missed, with an error in a change of 0.41 eV, against a bar of 0.30 and 0.82 for predicting no change", "least_change_taken_as_resolved": "0.45 eV"}}}, "warnings": ["The 4f electrons of Nd are held in the core, as for a trivalent atom, by pslibrary's PAW files with an added f projector that was set by agreement with VASP.", "Nothing tests how far the two crystals would react in time, or whether this interface could be grown. Other faces, endings or oxygen contents can give very different values."], "caution": "Some of these results are doubtful; see the notes after them.", "substrate": {"formula": "NdZn", "space_group": "Pm-3m", "lattice_lengths_A": [3.652, 3.652, 3.652], "face": "(110)", "cells_in_the_ending": 1, "outer_planes_before_relaxing": "NdZn, NdZn at 2.6 Å", "on_the_relaxed_bare_face": "each element's outermost atom lies at a depth of 0.0 Å for Nd and 0.1 Å for Zn", "bare_work_function_eV": 3.42}, "film": {"formula": "TiSi2", "space_group": "Fddd", "lattice_lengths_A": [4.777, 8.226, 8.508], "face": "(111)", "cells_in_the_ending": 1, "outer_planes_before_relaxing": "Si, Si at 0.9 Å, Ti at 1.3 Å, Ti at 2.2 Å (the cut goes through a plane of Si₂, and leaves it partly filled, with Si)", "on_the_relaxed_bare_face": "each element's outermost atom lies at a depth of 0.0 Å for Si and 0.9 Å for Ti", "note": "The lattice lengths are the unstrained crystal's, and the bare levels the strained film's.", "bare_work_function_eV": 4.59}, "fit": "5 cells of TiSi₂(111) on 6 of NdZn(110), with [2-1-1] along [001], in 113.2 Å² and 180 atoms; the film is strained by +5.0% and −4.1% in the plane and +0.3% along its normal", "values": {"work_of_separation_J_per_m2": 2.41, "shortest_distance_across_A": 2.44, "contact_potential_eV": 1.17}, "standard_errors": {}, "definitions": {"work_of_separation_J_per_m2": "The energy to part the interface into two relaxed slabs, with the film still strained.", "shortest_distance_across_A": "The shortest distance between an atom of the substrate and one of the film.", "contact_potential_eV": "The film's work function less the substrate's, on the bare faces that join."}, "search": ["the learned potential PET-MAD, with D3's dispersion, relaxed 32 placings, and has a work of separation of 2.69 J/m² for this one", "NdZn ends, before relaxing and in one cell of its face, in NdZn, NdZn at 2.6 Å", "TiSi₂ ends, before relaxing and in one cell of its face, in Si, Si at 0.9 Å, Ti at 1.3 Å, Ti at 2.2 Å (the cut goes through a plane of Si₂, and leaves it partly filled, with Si)", "the potential has no spin, and was given La in place of Nd"], "other_endings": [], "bonding": "shortest distance across 2.44 Å (Si–Zn, the film's atom first); contacts within 1.17 times their covalent radii and 0.7 Å of both atoms' shortest: Si–Zn 6.2 per nm² at 2.44–2.70 Å, Si–Nd 13.3 per nm² at 2.88–3.35 Å, Ti–Zn 1.8 per nm² at 3.10–3.13 Å, Ti–Nd 5.3 per nm² at 3.13–3.55 Å", "structure": {"cell_A": [[-7.304, 0.0, 0.0], [-3.652, -15.494, 0.0], [0.0, 0.0, 40.32]], "symbols": "Nd Zn Nd Zn Nd Zn Nd Zn Nd Zn Nd Zn Nd Zn Nd Zn Nd Zn Nd Zn Nd Zn Nd Zn Nd Zn Nd Zn Nd Zn Nd Zn Nd Zn Nd Zn Nd Zn Nd Zn Nd Zn Nd Zn Nd Zn Nd Zn Nd Zn Nd Zn Nd Zn Nd Zn Nd Zn Nd Zn Si Si Ti Ti Si Si Si Si Ti Ti Si Si Si Si Ti Ti Si Si Si Si Ti Ti Si Si Si Si Ti Ti Si Si Si Si Ti Ti Si Si Si Si Ti Ti Si Si Si Si Ti Ti Si Si Si Si Ti Ti Si Si Si Si Ti Ti Si Si Si Si Ti Ti Si Si Si Si Ti Ti Si Si Si Si Ti Ti Si Si Si Si Ti Ti Si Si Si Si Ti Ti Si Si Si Si Ti Ti Si Si Si Si Ti Ti Si Si Si Si Ti Ti Si Si Si Si Ti Ti Si Si Si Si Ti Ti Si Si", "substrate_atoms": 60, "positions_from_the_learned_potential_A": [[-7.3, -10.35, 6.81], [-5.47, -7.76, 7.09], [-7.31, -7.75, 9.65], [-5.47, -10.32, 9.35], [-7.3, -10.33, 12.23], [-5.48, -7.75, 12.23], [-7.35, -8.01, 14.98], [-5.16, -10.36, 14.94], [-7.42, -10.34, 17.61], [-5.81, -7.39, 17.53], [-7.3, -5.18, 6.81], [-5.47, -2.6, 7.09], [-7.31, -2.58, 9.65], [-5.47, -5.16, 9.35], [-7.3, -5.16, 12.23], [-5.48, -2.58, 12.23], [-7.42, -2.27, 14.69], [-5.72, -5.13, 14.94], [-7.52, -4.67, 17.48], [-5.31, -2.28, 16.88], [-3.65, -10.35, 6.81], [-9.13, -7.76, 7.09], [-3.65, -7.75, 9.65], [-9.12, -10.32, 9.35], [-3.65, -10.33, 12.23], [-1.83, -7.75, 12.23], [-3.58, -7.51, 15.11], [-9.66, -10.47, 15.14], [-4.02, -10.2, 17.98], [-1.85, -7.57, 18.01], [-3.65, -5.18, 6.81], [-1.82, -2.6, 7.09], [-3.65, -2.58, 9.65], [-1.82, -5.16, 9.35], [-3.65, -5.16, 12.23], [-1.83, -2.58, 12.23], [-3.5, -2.85, 14.7], [-1.54, -5.22, 14.82], [-3.98, -4.89, 17.93], [-2.78, -2.15, 17.57], [-3.65, -0.02, 6.81], [-5.47, -12.93, 7.09], [-7.31, -12.91, 9.65], [-5.47, -15.49, 9.35], [-3.65, 0.0, 12.23], [-5.48, -12.91, 12.23], [-7.39, -12.68, 14.85], [-2.34, -0.01, 15.42], [-7.93, -14.9, 17.89], [-5.21, -13.14, 17.52], [-7.3, -0.02, 6.81], [-9.13, -12.93, 7.09], [-3.65, -12.91, 9.65], [-9.12, -15.49, 9.35], [0.0, 0.0, 12.23], [-9.13, -12.91, 12.23], [-3.78, -13.33, 14.82], [-5.2, -0.16, 15.01], [-0.33, -0.66, 18.05], [-9.8, -12.68, 17.34], [-3.37, -3.42, 33.51], [-6.89, -2.64, 32.94], [-9.16, -13.97, 32.61], [-4.69, -1.45, 31.82], [-7.03, -0.51, 31.18], [-6.21, -3.52, 30.45], [-8.41, -14.86, 30.2], [-3.99, -2.33, 29.22], [-6.29, -1.42, 28.9], [-9.12, -13.73, 27.99], [-4.11, -0.37, 27.66], [-6.98, -0.31, 26.72], [-5.52, -2.34, 26.47], [-8.39, -14.67, 25.54], [-3.39, -1.32, 25.2], [-6.21, -1.24, 24.29], [-4.86, -3.4, 23.97], [-4.09, -0.19, 23.0], [-9.93, -14.6, 22.76], [-5.46, -2.17, 21.93], [-0.5, -1.25, 21.46], [-3.29, -1.14, 20.61], [-5.64, -0.12, 20.45], [-5.35, -2.38, 19.41], [-7.02, -6.52, 33.51], [-3.23, -5.74, 32.94], [-1.85, -1.57, 32.61], [-8.34, -4.55, 31.82], [-3.37, -3.61, 31.18], [-2.56, -6.62, 30.45], [-1.11, -2.46, 30.2], [-7.64, -5.43, 29.22], [-2.64, -4.52, 28.9], [-1.81, -1.34, 27.99], [-7.77, -3.47, 27.66], [-3.33, -3.41, 26.72], [-1.87, -5.44, 26.47], [-1.08, -2.28, 25.54], [-7.04, -4.41, 25.2], [-2.57, -4.33, 24.29], [-8.52, -6.53, 23.98], [-7.72, -3.28, 23.03], [-2.64, -2.25, 22.76], [-1.78, -5.23, 22.06], [-4.12, -4.29, 21.36], [-6.96, -4.12, 20.63], [-1.86, -3.08, 19.79], [-1.78, -5.59, 19.78], [-7.02, -12.72, 33.51], [-3.23, -11.94, 32.94], [-1.85, -7.77, 32.61], [-8.34, -10.75, 31.82], [-3.37, -9.81, 31.18], [-9.86, -12.81, 30.45], [-8.41, -8.66, 30.2], [-7.64, -11.63, 29.22], [-2.64, -10.72, 28.9], [-1.81, -7.53, 27.99], [-7.77, -9.67, 27.66], [-3.33, -9.6, 26.72], [-9.17, -11.64, 26.47], [-8.39, -8.48, 25.54], [-7.04, -10.61, 25.2], [-2.57, -10.53, 24.29], [-8.52, -12.7, 23.97], [-7.75, -9.46, 23.04], [-2.65, -8.44, 22.73], [-9.12, -11.44, 21.99], [-4.14, -10.5, 21.44], [-7.03, -10.41, 20.73], [-9.24, -9.33, 20.11], [-9.02, -11.82, 19.61], [-3.37, -9.62, 33.51], [-6.89, -8.84, 32.94], [-5.51, -4.67, 32.61], [-4.69, -7.65, 31.82], [-7.03, -6.71, 31.18], [-6.21, -9.71, 30.45], [-4.76, -5.56, 30.2], [-3.99, -8.53, 29.22], [-6.29, -7.62, 28.9], [-5.47, -4.44, 27.99], [-4.11, -6.57, 27.66], [-6.98, -6.51, 26.72], [-5.52, -8.54, 26.47], [-4.74, -5.38, 25.54], [-3.39, -7.51, 25.2], [-6.22, -7.41, 24.29], [-4.86, -9.6, 24.02], [-4.07, -6.39, 22.98], [-6.27, -5.33, 22.74], [-5.47, -8.39, 22.06], [-7.8, -7.42, 21.39], [-3.43, -7.38, 20.56], [-5.7, -6.14, 20.0], [-5.73, -8.51, 19.73], [-7.02, -0.32, 33.51], [-6.89, -15.04, 32.94], [-5.51, -10.87, 32.61], [-4.69, -13.85, 31.82], [-7.03, -12.91, 31.18], [-2.56, -0.42, 30.45], [-4.76, -11.76, 30.2], [-3.99, -14.73, 29.22], [-6.29, -13.81, 28.9], [-5.47, -10.63, 27.99], [-4.11, -12.77, 27.66], [-6.98, -12.7, 26.72], [-5.52, -14.74, 26.47], [-4.74, -11.57, 25.54], [-3.39, -13.71, 25.2], [-6.22, -13.63, 24.29], [-1.2, -0.32, 24.03], [-4.08, -12.59, 22.98], [-6.27, -11.53, 22.79], [-5.46, -14.62, 22.06], [-7.76, -13.58, 21.4], [-3.39, -13.51, 20.51], [-5.62, -12.2, 19.88], [-5.67, -14.55, 19.75]], "relaxed_positions_A": [[-7.3, -10.35, 6.81], [-5.47, -7.76, 7.09], [-7.31, -7.75, 9.65], [-5.47, -10.32, 9.35], [-7.3, -10.33, 12.23], [-5.48, -7.75, 12.23], [-7.39, -7.92, 14.88], [-5.23, -10.39, 14.87], [-7.42, -10.34, 17.45], [-5.87, -7.37, 17.37], [-7.3, -5.18, 6.81], [-5.47, -2.6, 7.09], [-7.31, -2.58, 9.65], [-5.47, -5.16, 9.35], [-7.3, -5.16, 12.23], [-5.48, -2.58, 12.23], [-7.37, -2.42, 14.71], [-5.64, -5.2, 14.86], [-7.44, -4.66, 17.36], [-5.26, -2.32, 16.84], [-3.65, -10.35, 6.81], [-9.13, -7.76, 7.09], [-3.65, -7.75, 9.65], [-9.12, -10.32, 9.35], [-3.65, -10.33, 12.23], [-1.83, -7.75, 12.23], [-3.68, -7.65, 14.98], [-9.54, -10.42, 15.01], [-3.93, -10.18, 17.87], [-1.74, -7.56, 17.74], [-3.65, -5.18, 6.81], [-1.82, -2.6, 7.09], [-3.65, -2.58, 9.65], [-1.82, -5.16, 9.35], [-3.65, -5.16, 12.23], [-1.83, -2.58, 12.23], [-3.59, -2.8, 14.62], [-1.72, -5.24, 14.77], [-3.88, -4.97, 17.68], [-2.63, -2.26, 17.32], [-3.65, -0.02, 6.81], [-5.47, -12.93, 7.09], [-7.31, -12.91, 9.65], [-5.47, -15.49, 9.35], [-3.65, 0.0, 12.23], [-5.48, -12.91, 12.23], [-7.37, -12.78, 14.82], [-2.24, -0.08, 15.23], [-7.78, -15.08, 17.69], [-5.11, -13.13, 17.46], [-7.3, -0.02, 6.81], [-9.13, -12.93, 7.09], [-3.65, -12.91, 9.65], [-9.12, -15.49, 9.35], [0.0, 0.0, 12.23], [-9.13, -12.91, 12.23], [-3.71, -13.21, 14.83], [-5.31, -0.17, 14.91], [-0.28, -0.68, 17.93], [-9.76, -12.83, 17.43], [-3.27, -3.41, 33.36], [-6.79, -2.63, 32.79], [-9.06, -13.95, 32.46], [-4.6, -1.44, 31.67], [-6.93, -0.5, 31.03], [-6.11, -3.5, 30.3], [-8.32, -14.84, 30.06], [-3.9, -2.32, 29.07], [-6.19, -1.4, 28.75], [-9.02, -13.72, 27.85], [-4.02, -0.36, 27.51], [-6.89, -0.29, 26.58], [-5.43, -2.33, 26.33], [-8.29, -14.66, 25.39], [-3.29, -1.3, 25.06], [-6.11, -1.19, 24.14], [-4.77, -3.36, 23.8], [-3.98, -0.13, 22.86], [-9.85, -14.59, 22.58], [-5.37, -2.13, 21.75], [-0.38, -1.21, 21.26], [-3.21, -1.1, 20.45], [-5.55, -0.07, 20.22], [-5.3, -2.37, 19.28], [-6.92, -6.5, 33.36], [-3.14, -5.73, 32.79], [-1.76, -1.56, 32.46], [-8.25, -4.54, 31.67], [-3.28, -3.6, 31.03], [-2.46, -6.6, 30.3], [-1.01, -2.45, 30.06], [-7.55, -5.42, 29.07], [-2.54, -4.5, 28.75], [-1.72, -1.32, 27.85], [-7.67, -3.46, 27.51], [-3.24, -3.39, 26.58], [-1.77, -5.43, 26.33], [-0.99, -2.26, 25.39], [-6.94, -4.4, 25.06], [-2.47, -4.29, 24.14], [-8.43, -6.48, 23.82], [-7.63, -3.24, 22.87], [-2.55, -2.21, 22.59], [-1.69, -5.22, 21.88], [-4.0, -4.26, 21.16], [-6.91, -4.08, 20.47], [-1.8, -3.01, 19.59], [-1.75, -5.52, 19.58], [-6.92, -12.7, 33.36], [-3.14, -11.93, 32.79], [-1.76, -7.75, 32.46], [-8.25, -10.74, 31.67], [-3.28, -9.79, 31.03], [-9.77, -12.8, 30.3], [-8.32, -8.65, 30.06], [-7.55, -11.62, 29.07], [-2.54, -10.7, 28.75], [-1.72, -7.52, 27.85], [-7.67, -9.66, 27.51], [-3.24, -9.59, 26.58], [-9.08, -11.62, 26.33], [-8.29, -8.46, 25.39], [-6.94, -10.6, 25.06], [-2.47, -10.49, 24.13], [-8.42, -12.68, 23.82], [-7.66, -9.42, 22.88], [-2.56, -8.4, 22.57], [-9.0, -11.44, 21.85], [-4.0, -10.46, 21.26], [-6.96, -10.34, 20.55], [-9.17, -9.21, 19.86], [-9.03, -11.65, 19.5], [-3.27, -9.6, 33.36], [-6.79, -8.83, 32.79], [-5.41, -4.66, 32.46], [-4.6, -7.64, 31.67], [-6.93, -6.69, 31.03], [-6.11, -9.7, 30.3], [-4.67, -5.55, 30.06], [-3.9, -8.52, 29.07], [-6.19, -7.6, 28.75], [-5.37, -4.42, 27.85], [-4.02, -6.56, 27.51], [-6.89, -6.49, 26.58], [-5.43, -8.52, 26.33], [-4.64, -5.36, 25.39], [-3.29, -7.5, 25.06], [-6.11, -7.38, 24.13], [-4.77, -9.57, 23.84], [-3.98, -6.33, 22.82], [-6.17, -5.29, 22.57], [-5.38, -8.37, 21.88], [-7.69, -7.39, 21.17], [-3.35, -7.31, 20.41], [-5.63, -6.09, 19.79], [-5.61, -8.48, 19.56], [-6.92, -0.31, 33.36], [-6.79, -15.03, 32.79], [-5.41, -10.85, 32.46], [-4.6, -13.83, 31.67], [-6.93, -12.89, 31.03], [-2.46, -0.4, 30.3], [-4.67, -11.75, 30.06], [-3.9, -14.72, 29.07], [-6.19, -13.8, 28.75], [-5.37, -10.62, 27.85], [-4.02, -12.75, 27.51], [-6.89, -12.69, 26.58], [-5.43, -14.72, 26.33], [-4.64, -11.56, 25.39], [-3.29, -13.7, 25.06], [-6.12, -13.6, 24.13], [-1.11, -0.28, 23.87], [-3.98, -12.56, 22.82], [-6.17, -11.49, 22.62], [-5.36, -14.6, 21.89], [-7.65, -13.56, 21.22], [-3.29, -13.48, 20.34], [-5.53, -12.14, 19.79], [-5.61, -14.51, 19.58]], "largest_force_eV_per_A": 0.048}, "notes_on_the_results": {"warnings": ["The joined cell has rearranged, moving an atom of Si in TiSi₂ by 1.5 Å, and another search could end elsewhere.", "In the joined cell, through much of the slab of NdZn, some distances between neighbours have changed by about 0.3 Å beyond any strain, so it may no longer have the structure that is named.", "Alone, the slab of TiSi₂ has rearranged, moving an atom of Si by 1.2 Å, much as in the joined cell. Its bare levels are that slab's, and the work is measured against it."]}, "run_times": ["structure search with the learned potential PET-MAD and D3 (180 atoms): 321 s on 16 vCPUs (AMD EPYC).", "r²SCAN+rVV10 relaxation of a slab in our DFT code, 2 runs (120 to 180 atoms): 148 to 771 s each on 16 vCPUs (Intel Xeon).", "r²SCAN+rVV10 single point of a slab in our DFT code, 3 runs (60 to 180 atoms): 93 to 603 s each on 16 vCPUs (AMD EPYC, Intel Xeon).", "r²SCAN+rVV10 relaxation of a slab in our DFT code (60 atoms): 230 s on 16 vCPUs (Intel Xeon)."]}